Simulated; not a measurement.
{"formula": "AgNbS3", "space_group": "Cmcm", "property": "electric field gradients and quadrupole couplings", "method": {"name": "r²SCAN", "program": "dft", "known_error": "In our tests on 74 crystals, 83 quadrupole couplings of various elements lay typically 10% from the measured ones, and within 25% four times in five, though small ones can be far off."}, "notes": ["The gradients are for atoms at rest. Vzz is the tensor's principal value of largest size. A coupling is the size of eQVzz/h, for the isotope's tabulated quadrupole moment Q (Stone, IAEA, INDC(NDS)-0833, 2021). A site's number counts its element's sites in the structure's order.", "The remaining notes are on the crystal's structure and ground state.", "r²SCAN puts Cu's and Ag's filled d levels too high, so such a compound's gap is typically 0.6 to 1.1 eV too narrow, and can close."], "caution": "Some of these results are doubtful; see the notes after them.", "values": {"sites": {"Ag": {"Vzz_1e21_V_per_m2": -15.9, "asymmetry": 0.21}, "Nb": {"Vzz_1e21_V_per_m2": 3.67, "asymmetry": 0.95, "Vzz_axis": "along b", "isotope": "93Nb", "quadrupole_coupling_size_MHz": 28.4, "highest_NQR_line_MHz": 4.37}, "S1": {"Vzz_1e21_V_per_m2": 3.95, "asymmetry": 0.61, "isotope": "33S", "quadrupole_coupling_size_MHz": 6.62, "highest_NQR_line_MHz": 3.51}, "S2": {"Vzz_1e21_V_per_m2": 2.31, "asymmetry": 0.1, "isotope": "33S", "quadrupole_coupling_size_MHz": 3.88, "highest_NQR_line_MHz": 1.94}}}, "structure": {"cell": {"a": 3.393, "b": 14.121, "c": 7.798}, "sites": [["Ag", "4a", 0, 0, 0], ["Nb", "4c", 0, 0.2629, 0.25], ["S", "4c", 0, 0.8977, 0.25], ["S", "8f", 0, 0.3269, 0.5703]], "relaxed_in": "r²SCAN", "starting_structure": "a calculated one from the Open Quantum Materials Database"}, "ground_state": {"method": "r²SCAN", "program": "dft", "energy_above_hull_meV_per_atom": 2, "magnetic_order": "none"}, "notes_on_the_results": {"notes": ["By Löwdin's projections, Nb's d orbitals hold 3.85 electrons, and dxy + dx²−y² − (dxz + dyz)/2 − dz² is +0.12, with z along the axis of Vzz. These counts move charge from anions to cations, so they compare only between sites with like neighbours, and to about 0.03 electron. A positive imbalance makes Vzz more positive, but uneven p orbitals, which aren't counted, often outweigh it.", "At Ag, S1 and S2, a coarser mesh of k-points may change the gradient by up to a quarter, or by 0.04 × 10²¹ V/m² where it is small.", "Where the asymmetry is near 1, Vzz's sign and axis say little."]}, "run_times": {"this_property": ["r²SCAN single point with electric field gradients, 2 runs (10 atoms): 12 s (1,120 k-points) and 17 s (2,160 k-points) on 16 vCPUs (AMD EPYC).", "r²SCAN single point (10 atoms, 540 k-points): 28 s on 4 vCPUs (AMD EPYC).", "Together these used 9.6 vCPU-minutes."]}}